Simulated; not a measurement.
{"formula": "FeSbO2Cl", "space_group": "P1", "property": "electric field gradients and quadrupole couplings", "method": {"name": "r²SCAN+U+rVV10 (U = 2.5 eV on Fe)", "program": "dft", "known_error": "In our tests on 74 crystals, none a known magnet or with a U, 83 quadrupole couplings lay typically 10% from the measured ones, but small ones can be far off, and in four salts with nearly degenerate d orbitals Fe's Mössbauer splittings were mostly 1.6 to 3 times too large."}, "notes": ["The gradients are for atoms at rest. Vzz is the tensor's principal value of largest size. A coupling is the size of eQVzz/h, for the isotope's tabulated quadrupole moment Q (Stone, IAEA, INDC(NDS)-0833, 2021). A site's number counts its element's sites in the structure's order.", "Spin–orbit coupling is left out, which can move the gradients at and beside Sb. In our tests it moved some heavy elements' by next to nothing, and Bi's in Bi₂Se₃ by over half.", "The gradients are those of the magnetic state, whose order, uneven filling of the orbitals or slight distortion can give a site a gradient or an asymmetry that the structure's symmetry forbids. Where it makes a site's atoms differ, the largest is given. An NQR line leaves out the hyperfine field of that order, which would split it.", "The remaining notes are on the crystal's structure and ground state.", "In our tests on oxides, the gap in r²SCAN with a U missed measured ones by 0.5 eV on average, and was about as often too wide as too narrow.", "r²SCAN+U+rVV10 can choose the wrong magnetic order, or give one to a crystal that really has none.", "With a U, an order of the d orbitals can distort a crystal far more than it really does."], "caution": "The crystal's structure or ground state is in some doubt; see the notes after the results.", "structure": {"cell": {"a": 3.823, "b": 5.776, "c": 7.473, "alpha": 103.87, "beta": 90.15, "gamma": 90.25}, "sites": [["Fe", "1a", 0, 0, 0], ["Fe", "1a", 0.4952, 0.6642, 0.1476], ["Sb", "1a", 0.4887, 0.6445, 0.6716], ["Sb", "1a", 0.9902, 0.0194, 0.4766], ["O", "1a", 0.488, 0.847, 0.9322], ["O", "1a", 0.4886, 0.8578, 0.4753], ["O", "1a", 0.985, 0.8167, 0.2164], ["O", "1a", 0.9894, 0.8064, 0.6737], ["Cl", "1a", 0.4802, 0.2929, 0.2474], ["Cl", "1a", 0.9821, 0.3709, 0.9002]], "relaxed_in": "r²SCAN+U+rVV10 (U = 2.5 eV on Fe)", "starting_structure": "a calculated one from the Alexandria database"}, "values": {"sites": {"Fe1": {"Vzz_1e21_V_per_m2": 18.0, "asymmetry": 0.38}, "Fe2": {"Vzz_1e21_V_per_m2": 17.3, "asymmetry": 0.53}, "Sb1": {"Vzz_1e21_V_per_m2": -32.0, "asymmetry": 0.14, "isotope": "121Sb", "quadrupole_coupling_size_MHz": 420, "highest_NQR_line_MHz": 125}, "Sb2": {"Vzz_1e21_V_per_m2": -32.1, "asymmetry": 0.13, "isotope": "121Sb", "quadrupole_coupling_size_MHz": 421, "highest_NQR_line_MHz": 126}, "O1": {"Vzz_1e21_V_per_m2": 5.22, "asymmetry": 0.24, "isotope": "17O", "quadrupole_coupling_size_MHz": 3.23, "highest_NQR_line_MHz": 0.958}, "O2": {"Vzz_1e21_V_per_m2": -5.11, "asymmetry": 0.07, "isotope": "17O", "quadrupole_coupling_size_MHz": 3.16, "highest_NQR_line_MHz": 0.948}, "O3": {"Vzz_1e21_V_per_m2": 5.26, "asymmetry": 0.23, "isotope": "17O", "quadrupole_coupling_size_MHz": 3.26, "highest_NQR_line_MHz": 0.967}, "O4": {"Vzz_1e21_V_per_m2": -5.04, "asymmetry": 0.06, "isotope": "17O", "quadrupole_coupling_size_MHz": 3.12, "highest_NQR_line_MHz": 0.935}, "Cl1": {"Vzz_1e21_V_per_m2": 5.33, "asymmetry": 0.44, "Vzz_axis": "towards a neighbouring Fe", "isotope": "35Cl", "quadrupole_coupling_size_MHz": 10.5, "highest_NQR_line_MHz": 5.43}, "Cl2": {"Vzz_1e21_V_per_m2": 5.38, "asymmetry": 0.4, "Vzz_axis": "towards a neighbouring Fe", "isotope": "35Cl", "quadrupole_coupling_size_MHz": 10.6, "highest_NQR_line_MHz": 5.45}}}, "ground_state": {"method": "r²SCAN+U+rVV10", "program": "dft", "energy_above_hull_meV_per_atom": 28, "magnetic_order": "antiferromagnetic"}, "notes_on_the_results": {"notes": ["By Löwdin's projections, Cl1's p orbital along the axis of Vzz holds 1.83 electrons, and the two across it 1.90 each on average; Cl2's p orbital along the axis of Vzz holds 1.83 electrons, and the two across it 1.90 each on average. These counts move charge from anions to cations, so they compare only between sites with like neighbours, and to about 0.03 electron. In our tests an imbalance of under 0.2 electron followed the gradient poorly.", "The remaining notes are on the crystal's structure and ground state.", "The crystal's structure is within 0.1 Å of space group P2_1.", "The crystal's relaxation began in space group P2_1/m with 10 atoms in the primitive cell, and didn't keep that symmetry.", "The electrons with a U may settle in several states, and this is the lowest that a search found in this cell."]}, "run_times": {"this_property": ["r²SCAN+U+rVV10 single point with electric field gradients (20 atoms, 120 k-points, spin-polarised): 93 s on 16 vCPUs (Intel Xeon).", "r²SCAN+U+rVV10 single point (20 atoms, 120 k-points, spin-polarised): 1.9 min on 16 vCPUs (Intel Xeon).", "Together these used 56 vCPU-minutes."]}}